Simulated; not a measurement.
{"reaction": "ScCp2(OEt) → ScCp2 + OEt", "what": "Loss of OEt from bis(cyclopentadienyl)(ethoxo)scandium as a radical, in the gas", "ligands": {"Cp": "cyclopentadienyl", "OEt": "ethoxo"}, "about": "Each species is calculated as one uncharged molecule in vacuum, in its lowest form found, whatever its form in a real solid, liquid or vapour. Molecules are chosen to fill series, and some have never been made.", "series": ["Loss of OEt from MCp2(OEt) as a radical, in the gas", "Loss of X from ScCp2X as a radical, in the gas", "Loss of OEt from Sc(OEt)Z2 as a radical, in the gas"], "method": {"program": "Our DFT code, in Gaussian basis sets, with all electrons and scalar relativity (X2C).", "structures": "Shapes, conformers and spins were searched with the learned potential OrbMol-v2. The lowest few of each spin were then relaxed in PBE0-D3(BJ), which also gave the harmonic vibrations. That used x2c-TZVPPall on C and H, and the energies' basis on other atoms.", "energies": "Single points on those structures, each with a search for lower electronic states, in x2c-TZVPPall (quadruple zeta from K on) with added diffuse functions, and with no counterpoise correction. Open shells are unrestricted, and so is a singlet where that lowers it. Each species has the spin that is lowest in ωB97M-V, which is the main method. ωB97M(2) is a double hybrid. Its second-order term can fail badly for a partly filled d shell, above all in the first row.", "CCSD(T)": "On restricted Hartree–Fock orbitals, in x2c-TZVPPall, plus MP2's change on going to x2c-QZVPPall with added diffuse functions. Hf to Hg instead have cc-pwCVTZ-PP and cc-pwCVQZ-PP, with core potentials. The valence is correlated, with any shells just under it, and the rest is frozen. It isn't extrapolated to a complete basis.", "ωB97M-V in PySCF": "A repeat in a second code, PySCF, on the same structures, in def2-TZVPPD, which has core potentials beyond Kr and otherwise no relativity.", "thermal_terms": "An ideal gas at 1 bar, of rigid rotors with PBE0-D3(BJ)'s unscaled harmonic vibrations. The entropy of modes under about 100 cm⁻¹ is damped by Grimme's formula. Only one conformer counts, so entropies and free energies of floppy molecules are rough. All the methods share these terms, and the spin–orbit shift.", "charges_and_bond_orders": "Intrinsic charges and spin populations come from our DFT code's own form of intrinsic atomic orbitals, and bond orders are Wiberg–Mayer indices in similar orbitals.", "spin_orbit_coupling": "Only degenerate radicals' first-order lowering is counted, from their PBE0 orbitals, or for a free atom from our DFT code's built-in PBE atom."}, "check_against_measurements": "This reaction counts as unchecked, as the check had too few cases like it. On 30 measured transition metals' bond enthalpies (nearly all to F, Cl or methyl, and none of them to Zr or Hf), ωB97M-V is off by a mean of 18 kJ/mol (4.8%), and passes the marks that were set beforehand.", "check_of_the_search": "Of 139 random reactions that were searched again, with 2.5 times the effort and other random starts, 0 of 263 species and 2 of 32 saddles came out over 4 kJ/mol lower. The largest fall in a barrier was 41 kJ/mol (13%). The reaction enthalpies moved by a mean of 0.1 kJ/mol (0.04%). That leaves out 1 whose repeat hadn't ended.", "doubts": ["Some of these results are doubtful; see the notes after them."], "products_less_reactants": {"enthalpy_at_298_K_kJ_per_mol": {"ωB97M-V": 429.6, "PBE0-D3(BJ)": 415.8, "r²SCAN-D4": 424.9, "ωB97M(2)": 451.5, "CCSD(T)": 460.2, "ωB97M-V in PySCF": 424.4}, "agreement": "The 6 values agree on its sign. They span 44 kJ/mol, or 10% of ωB97M-V's.", "its_parts_kJ_per_mol": {"ωB97M-V electronic energy": 447.6, "spin–orbit shift": -0.6, "PBE0-D3(BJ) zero-point energy": -21.3, "heating to 298 K": 3.9}, "PBE0-D3(BJ)_entropy_at_298_K_J_per_mol_K": 197, "ωB97M-V_Gibbs_energy_at_1_bar_kJ_per_mol": {"298 K": 371, "500 K": 330, "700 K": 290}, "D3(BJ)_dispersion's_part_of_PBE0's_value_kJ_per_mol": 18.2}, "the_broken_bond_in_PBE0-D3(BJ)": {"ligand": "OEt", "distances_Å": {"Sc–O": 1.888}, "bond_order": 0.91, "relaxed_force_constant_N_per_m": 265, "ligand's_intrinsic_charge_e": -0.44, "ligand's_Bader_charge_e": -0.68, "electronic_energy_to_part_the_unrelaxed_fragments_kJ_per_mol": 462, "their_relaxation_afterwards_kJ_per_mol": {"the rest": -22, "the ligand": -6}}, "ceilings_on_the_rate": {"method": "A rough ceiling, as no path was searched: the equilibrium constant, times the rate at which the two products would rejoin if every collision of hard spheres 5 Å across did so, and at most kT/h. A barrier to rejoining, a change of spin or the need to line up makes the real rate lower, perhaps by powers of ten. It's the forward rate alone, in the high-pressure limit, so a small molecule at a reactor's pressure can be far slower, and a surface far faster. The rates aren't checked against measurements, and an error of 10 kJ/mol changes one 8-fold at 300 °C. The methods share their entropies, whose error can be tenfold too, and isn't in the spread.", "200 °C": {"log10_of_the_rate_per_s": {"ωB97M-V": -27.3, "PBE0-D3(BJ)": -25.7, "r²SCAN-D4": -26.7, "ωB97M(2)": -29.7, "CCSD(T)": -30.6}, "spread_across_methods_in_powers_of_ten": 4.9, "in_ωB97M-V": {"set_by": "the products' parting", "ΔH_kJ_per_mol": 429, "log10_of_the_prefactor_of_exp(−ΔH/RT)_per_s": 20.1}}, "300 °C": {"log10_of_the_rate_per_s": {"ωB97M-V": -19.0, "PBE0-D3(BJ)": -17.7, "r²SCAN-D4": -18.6, "ωB97M(2)": -21.0, "CCSD(T)": -21.8}, "spread_across_methods_in_powers_of_ten": 4.0, "in_ωB97M-V": {"set_by": "the products' parting", "ΔH_kJ_per_mol": 429, "log10_of_the_prefactor_of_exp(−ΔH/RT)_per_s": 20.1}}, "400 °C": {"log10_of_the_rate_per_s": {"ωB97M-V": -13.2, "PBE0-D3(BJ)": -12.1, "r²SCAN-D4": -12.8, "ωB97M(2)": -14.9, "CCSD(T)": -15.6}, "spread_across_methods_in_powers_of_ten": 3.4, "in_ωB97M-V": {"set_by": "the products' parting", "ΔH_kJ_per_mol": 428, "log10_of_the_prefactor_of_exp(−ΔH/RT)_per_s": 20.0}}}, "species": [{"species": "ScCp2(OEt)", "name": "bis(cyclopentadienyl)(ethoxo)scandium", "formula": "C12H15OSc", "spin": "singlet", "starts_relaxed": {"by the learned potential": 32, "by DFT, until clearly higher": 2}, "in_PBE0-D3(BJ)": {"bonds_to_the_centre": [{"ligand": "Cp", "count": 1, "binds": "by 5 of its 5 possible donor atoms", "distances_Å": {"Sc–C": [2.475, 2.483, 2.487, 2.491, 2.502]}, "sum_of_those_bonds'_orders": 0.96, "ligand's_intrinsic_charge_e": -0.46}, {"ligand": "Cp", "count": 1, "binds": "by 5 of its 5 possible donor atoms", "distances_Å": {"Sc–C": [2.471, 2.472, 2.475, 2.479, 2.49]}, "sum_of_those_bonds'_orders": 0.99, "ligand's_intrinsic_charge_e": -0.45}, {"ligand": "OEt", "count": 1, "distances_Å": {"Sc–O": 1.888}, "bond_order": 0.91, "relaxed_force_constant_N_per_m": 265, "ligand's_intrinsic_charge_e": -0.44}], "angles_degrees": {"Cp–Sc–Cp": [134], "Cp–Sc–O": [112, 113]}, "centre's_charge_e": {"intrinsic": 1.34, "Bader": 1.9}, "dipole_moment_D": 0.58, "highest_filled_level_eV": -6.12, "orbital_gap_eV": 4.86, "zero_point_energy_kJ_per_mol": 625.4, "entropy_at_298_K_J_per_mol_K": 504, "strongest_harmonic_infrared_bands_[cm⁻¹,km/mol]": [[402, 98], [556, 95], [802, 363], [1204, 410], [2954, 93]], "atoms_Å": "Sc 0.000 0.000 0.000; C -1.675 -1.595 0.953; C -1.177 -2.173 -0.235; C -1.596 -1.377 -1.320; C -2.324 -0.290 -0.802; C -2.378 -0.428 0.605; H -1.529 -1.976 1.952; H -0.594 -3.080 -0.304; H -1.342 -1.531 -2.356; H -2.766 0.507 -1.381; H -2.876 0.242 1.290; C 1.327 -0.211 2.074; C 0.216 0.586 2.410; C 0.308 1.789 1.683; C 1.496 1.749 0.920; C 2.123 0.514 1.158; H 1.542 -1.195 2.464; H -0.579 0.315 3.087; H -0.396 2.608 1.720; H 1.846 2.518 0.247; H 3.041 0.173 0.703; C 1.334 2.150 -3.146; C 1.831 0.919 -2.413; O 0.825 0.333 -1.666; H 0.981 2.900 -2.435; H 0.504 1.890 -3.805; H 2.131 2.594 -3.748; H 2.217 0.194 -3.143; H 2.682 1.198 -1.771"}}, {"species": "ScCp2", "name": "bis(cyclopentadienyl)scandium", "formula": "C10H10Sc", "spin": "doublet", "⟨S²⟩_in_ωB97M-V": 0.751, "starts_relaxed": {"by the learned potential": 32, "by DFT, until clearly higher": 2}, "in_PBE0-D3(BJ)": {"bonds_to_the_centre": [{"ligand": "Cp", "count": 2, "binds": "by 5 of its 5 possible donor atoms", "distances_Å": {"Sc–C": [2.399, 2.401, 2.453, 2.457, 2.49]}, "sum_of_those_bonds'_orders": 1.05, "ligand's_intrinsic_charge_e": -0.58}], "angles_degrees": {"Cp–Sc–Cp": [179]}, "centre's_charge_e": {"intrinsic": 1.16, "Bader": 1.52}, "centre's_intrinsic_spin_population": 0.86, "dipole_moment_D": 0.36, "highest_filled_level_eV": -3.63, "orbital_gap_eV": 2.68, "zero_point_energy_kJ_per_mol": 435.0, "entropy_at_298_K_J_per_mol_K": 422, "strongest_harmonic_infrared_bands_[cm⁻¹,km/mol]": [[394, 21], [748, 80], [790, 176], [1004, 65], [1029, 53]], "atoms_Å": "Sc 0.000 0.000 0.000; C -1.691 0.811 1.496; C -2.271 -0.244 0.739; C -1.635 -1.451 1.122; C -0.672 -1.145 2.106; C -0.701 0.245 2.338; H -1.988 1.849 1.474; H -3.087 -0.151 0.038; H -1.858 -2.436 0.740; H -0.018 -1.855 2.593; H -0.088 0.781 3.047; C 0.988 1.532 -1.558; C 2.082 0.999 -0.831; C 2.183 -0.373 -1.136; C 1.160 -0.701 -2.049; C 0.415 0.475 -2.316; H 0.682 2.568 -1.576; H 2.735 1.550 -0.170; H 2.915 -1.058 -0.733; H 0.986 -1.676 -2.480; H -0.405 0.562 -3.012"}}, {"species": "OEt", "name": "ethoxyl radical", "formula": "C2H5O", "smiles": "CC[O]", "spin": "doublet", "⟨S²⟩_in_ωB97M-V": 0.754}], "notes_on_the_results": {"doubts": ["ωB97M-V's reaction energy is 31 kJ/mol below CCSD(T)'s 478 (both electronic), so the main value is unsure."]}, "run_times": ["search over shapes, conformers and spins, with the learned potential OrbMol-v2, 3 runs (8 to 29 atoms): 22 to 257 s each on 4 vCPUs (AMD EPYC).", "PBE0-D3(BJ) relaxations and vibrations, in our DFT code (29 atoms): 276 s on 16 vCPUs (AMD EPYC).", "single points in four functionals, with PBE0's charges and bond orders, in our DFT code (29 atoms): 189 s on 16 vCPUs (AMD EPYC).", "PBE0-D3(BJ) relaxations and vibrations, in our DFT code (21 atoms): 555 s on 8 vCPUs (AMD EPYC).", "single points in four functionals, with PBE0's charges and bond orders, in our DFT code (21 atoms): 391 s on 8 vCPUs (AMD EPYC).", "PBE0-D3(BJ) relaxations and vibrations, in our DFT code (8 atoms): 45 s on 4 vCPUs (AMD EPYC).", "single points in four functionals, with PBE0's charges and bond orders, in our DFT code (8 atoms): 31 s on 4 vCPUs (AMD EPYC).", "CCSD(T) in a triple-zeta basis, and MP2 in a quadruple-zeta one, in our DFT code, 2 runs (21 to 29 atoms): 71 to 139 s each on one H200.", "CCSD(T) in a triple-zeta basis, and MP2 in a quadruple-zeta one, in our DFT code (8 atoms): 27 s on 8 vCPUs (AMD EPYC).", "PBE0-D3(BJ) single points of the two unrelaxed fragments, in our DFT code (21 atoms): 27 s on 8 vCPUs (AMD EPYC)."]}